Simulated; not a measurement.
{"formula": "PtAu2Sn4", "space_group": "C2/m", "property": "Bader charges", "method": {"name": "r²SCAN, with Bader's analysis of the density", "program": "our DFT code", "known_error": "In our tests on over 100 crystals, our DFT code's and VASP's mean charges of an element differed by 0.01 e in the median, and by about 0.3 e at most, in perchlorates, where our DFT code's match a calculation with all the electrons."}, "notes": ["Sites are numbered by element in the order of the structure's list, and are given only where an element's atoms differ by 0.05 e or more.", "A Bader charge is not an oxidation state: in a salt it's usually smaller, and in an alloy it also counts how the atoms share the space.", "Our own script averages the atoms' charges, and gives any maximum of the density on a bond between two like atoms of a non-metal or metalloid to those atoms.", "Electrons between the atoms, as in an electride, count as an atom's unless the density has a maximum there.", "The values leave out spin–orbit coupling."], "structure": {"cell": {"a": 7.721, "b": 4.461, "c": 9.676, "beta": 104.28}, "sites": [["Pt", "2a", 0, 0, 0], ["Au", "4i", 0.1071, 0, 0.2952], ["Sn", "4i", 0.1955, 0, 0.6017], ["Sn", "4i", 0.3724, 0, 0.1186]], "relaxed_in": "r²SCAN", "starting_structure": "a calculated one from the Alexandria database"}, "values": {"mean_charges_e": {"Pt": -0.98, "Au": -0.82, "Sn": 0.65}, "charges_of_unlike_sites_e": {"Sn1": 0.61, "Sn2": 0.7}, "mean_basin_volumes_Å3": {"Pt": 23.1, "Au": 24.5, "Sn": 22.3}}, "ground_state": {"method": "r²SCAN", "program": "our DFT code", "energy_above_hull_meV_per_atom": 58, "magnetic_order": "none"}, "notes_on_the_results": {"notes": ["The remaining notes are on the crystal's structure and ground state.", "Another structure of this formula, one from Alexandria in space group C2/m too but with its atoms arranged differently, lies 51 meV per atom below the crystal."]}, "run_times": {"this_property": ["Our DFT code, r²SCAN single point with Bader charges (7 atoms, 605 k-points): 18 s on 16 vCPUs (Intel Xeon)."]}}